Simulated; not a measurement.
{"formula": "GdSb2O4I", "space_group": "P4/mmm", "property": "electric field gradients and quadrupole couplings", "method": {"name": "r²SCAN", "program": "dft", "known_error": "In our tests on 74 crystals, none a known magnet or with a U, 83 quadrupole couplings lay typically 10% from the measured ones, but small ones can be far off, and in four salts with nearly degenerate d orbitals Fe's Mössbauer splittings were mostly 1.6 to 3 times too large."}, "notes": ["The gradients are for atoms at rest. Vzz is the tensor's principal value of largest size. A coupling is the size of eQVzz/h, for the isotope's tabulated quadrupole moment Q (Stone, IAEA, INDC(NDS)-0833, 2021).", "Spin–orbit coupling is left out, which can move the gradients at and beside Gd, Sb and I. In our tests it moved some heavy elements' by next to nothing, and Bi's in Bi₂Se₃ by over half.", "The gradient at Gd is less sure than the known error says: in our tests on three metals, Gd's was 0.4 to 1.6 times the measured one.", "The gradients are those of the magnetic state, whose order, uneven filling of the orbitals or slight distortion can give a site a gradient or an asymmetry that the structure's symmetry forbids. Where it makes a site's atoms differ, the largest is given. An NQR line leaves out the hyperfine field of that order, which would split it.", "The remaining notes are on the crystal's structure and ground state.", "With spin–orbit coupling a gap in r²SCAN is usually too narrow, so it needn't be nearer the real one than the gap without.", "r²SCAN can choose the wrong magnetic order, or give one to a crystal that really has none."], "values": {"sites": {"Gd": {"Vzz_1e21_V_per_m2": -9.15, "asymmetry": 0.0, "isotope": "155Gd", "quadrupole_coupling_size_MHz": 281, "highest_NQR_line_MHz": 140}, "Sb": {"Vzz_1e21_V_per_m2": -15.4, "asymmetry": 0.0, "isotope": "121Sb", "quadrupole_coupling_size_MHz": 202, "highest_NQR_line_MHz": 60.7}, "O": {"Vzz_1e21_V_per_m2": 8.09, "asymmetry": 0.8, "isotope": "17O", "quadrupole_coupling_size_MHz": 5.01, "highest_NQR_line_MHz": 1.37}, "I": {"Vzz_1e21_V_per_m2": 16.8, "asymmetry": 0.0, "Vzz_axis": "along c", "isotope": "127I", "quadrupole_coupling_size_MHz": 280, "highest_NQR_line_MHz": 83.9}}}, "structure": {"cell": {"a": 3.844, "c": 9.55}, "sites": [["Gd", "1a", 0, 0, 0], ["Sb", "2h", 0.5, 0.5, 0.2561], ["O", "4i", 0, 0.5, 0.1498], ["I", "1b", 0, 0, 0.5]], "relaxed_in": "r²SCAN", "starting_structure": "a calculated one, made by putting other elements into a structure from the Materials Project or the Crystallography Open Database and relaxing it with the learned potential PET-OMat"}, "ground_state": {"method": "r²SCAN", "program": "dft", "energy_above_hull_meV_per_atom": 26, "magnetic_order": "antiferromagnetic"}, "notes_on_the_results": {"notes": ["By Löwdin's projections, I's p orbital along the axis of Vzz holds 1.76 electrons, and the two across it 1.82 each on average. These counts move charge from anions to cations, so they compare only between sites with like neighbours, and to about 0.03 electron. In our tests an imbalance of under 0.2 electron followed the gradient poorly.", "The remaining notes are on the crystal's structure and ground state.", "At its size, the gap in r²SCAN is typically 20 to 40% too narrow, by our tests, and can be under half the real one."]}, "run_times": {"this_property": ["r²SCAN single point with electric field gradients (16 atoms, 128 k-points, spin-polarised): 82 s on 4 vCPUs (Intel Xeon).", "r²SCAN single point (16 atoms, 128 k-points, spin-polarised): 94 s on 4 vCPUs (Intel Xeon).", "Together these used 12 vCPU-minutes."]}}